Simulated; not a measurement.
{"defect": "Ti in place of Ga", "place": "0.4 Å into the amorphous InGa₃Zn₂O₈ from interface 1, amorphous InGa₃Zn₂O₈ under amorphous Al₂O₃", "stack": "amorphous Al₂O₃ on amorphous InGa₃Zn₂O₈", "series": ["an impurity on one Ga site of amorphous InGa₃Zn₂O₈ (at atom Ga14) in a stack of amorphous Al₂O₃ on amorphous InGa₃Zn₂O₈, by its element"], "model": "The clean cell has 270 atoms and is 11.0 × 11.0 Å in the plane. It repeats 14 Å of amorphous InGa₃Zn₂O₈ and 11 Å of amorphous Al₂O₃, with no vacuum. The periodic stack has 14 Å of amorphous InGa₃Zn₂O₈ and 11 Å of amorphous Al₂O₃, with two abrupt interfaces and no hydrogen. Both glasses were melted and quenched together, with walls to keep their cations from mixing, on the learned potential NEP89, and then annealed on the learned potential PET-MAD, while a restraint kept the layers from polarising along the normal. This one was chosen from 8 that r²SCAN relaxed, by their energies, gaps, built-in fields and odd coordinations. It was quenched as InGaZnO₄, and Ga then replaced half of the In, evenly in depth and on the sites with fewer neighbours. r²SCAN aged it by keeping whichever of 1022 local disturbances lowered it, and relaxed its atoms and its period at a fixed area. The glass rearranged on that replacement, with atoms moving by up to 2.2 Å, so a site may have other neighbours than in the InGaZnO₄ stack. It is one model of many possible local structures.", "method": "Plane-wave PAW DFT in our DFT code, with waves that fade out about a cutoff of 510 eV and end at 561, the one k-point (¼, ¼, ¼) and 0.01 eV of Gaussian smearing. The meta-GGA r²SCAN and the screened hybrid HSE06 each relaxed all the atoms, at a fixed lattice. The learned potential PET-MAD, which knows no charge, relaxed 46 starts near this site and proposed 11 forms. Rough neutral single points, and then the relaxed states' orbitals, suggested which charges could be stable with the Fermi level between about 0.0 and 4.5 eV on HSE06's scale below. No charge past ±4 was tried, nor past ±2 in a cell that differs from the clean one only by an O atom or an added H. r²SCAN relaxed the likeliest forms, and some that were built by rule, with the charge +1 or 0. In each charge that it held, it also relaxed any new form among the lowest two that another learned potential found from those forms and 32 or more distortions. That search had two rounds, whose starts and forms are counted together, repeats included. The second had more and other distortions, and handed up to twice as many forms to r²SCAN. HSE06 relaxed the lowest of them and further starts, with the charge +1, 0 or −1. Each charge's lowest state was then solved again, in every functional, with a free spin and a search for lower electronic states. A charge counts only if it stays at the defect. Its periodic images are removed by this study's own solution of Komsa and Pasquarello's model, with a Gaussian charge and a fitted dipole between layers of calculated permittivity, lined up at the far atoms. As a check, HSE06 relaxed each state again in a cell of twice the area, without that search. A layer's band edges are calculated apart, in the same functional on a k-mesh, and lined up by the potential at its inner atoms. They are the bulk material's, and lack a thin layer's confinement, though a monolayer's are those of the lone sheet. A crystal's have r²SCAN's shift from spin–orbit coupling, which nothing else has, and a glass's lie in the tails of its bands. No energy has vibrations or temperature.", "known_errors": "Against 10 measured levels of dangling bonds at Si and SiC under SiO₂, HSE06 was 0.58 eV off on average (28% of the gap). That failed our check, as it did no better between like cases than predicting no change. On Si its +1/0 levels were on average 0.31 eV too low (28%), and its 0/−1 levels 0.13 eV too high (12%). On SiC those of a C adatom over a second-layer C, which may not be the measured centre, were 2.01 eV too high (62%). Against 46 measured levels of main-group defects in bulk crystals, placed in the middle of such stacks' channels, HSE06 gave a value for 43, and was 0.13 eV off on average (7% of the gap). That missed our marks, but beat predicting no change between like cases. Against 24 measured levels of transition metals placed likewise, HSE06 was 0.18 eV off on average (13% of the gap). That passed our check. Against 9 measured levels in insulators, which are less surely assigned, HSE06 gave a value for 7, and was 0.54 eV off on average (8% of the insulator's calculated gap), mostly too low. That missed our marks, but beat predicting no change between like cases. Against 36 measured valence offsets at insulators, HSE06 was 0.73 eV off on average (36% of their size), mostly too low. That missed our marks, but beat predicting no change between like cases. HSE06's isotropic hyperfine couplings were a median of 22% from 9 measured ones. That missed our marks, but beat predicting no change between like cases. A 4×4 k-mesh moved r²SCAN's formation energies of seven defects by up to 0.03 eV (about 1%) in a stack on Si that is 12 Å wide, and a Si vacancy's by 0.18 eV (about 5%) in one of 11 Å. The search for forms had one round unless the method says two, and it can miss a lower one, above all in a glass. After one round, a harder search put some charge over 0.1 eV lower in r²SCAN in 18 of 70 random defects, by 0.55 eV on average (19% of those formation energies) and up to 1.3. After two, a third round did so in 8 of 50 others, by 0.47 eV on average (23% of those formation energies) and up to 1.0. A state with fewer than two unpaired electrons had our DFT code's light search for lower electronic states, and its standard one lowered none of 180 such states. In 139 defects, VASP's r²SCAN levels on the same structures differed by 0.02 eV on average (0.8% of the first layer's HSE06 gap).", "notes": ["A level within about 1 eV of an edge of amorphous InGa₃Zn₂O₈ may be that of a carrier which the glass traps by itself, beside the defect.", "In HSE06 the valence band of amorphous Al₂O₃ reaches into the gap of amorphous InGa₃Zn₂O₈, to 0.26 eV, so a level or a Fermi level under that lies in that band.", "At a level outside the gap of amorphous InGa₃Zn₂O₈, one of the two charges would in time give its carrier to those bands. It stays at the defect here, since this thin cell's gap is wider or its own atoms hold it."], "conventions": "Edges, levels and orbitals count from each functional's own valence edge of amorphous InGa₃Zn₂O₈, where that layer comes nearest to the defect. A formation energy has the Fermi level there, and exchanges atoms with hcp Ti and α-Ga. A solid element has its r²SCAN structure, a dense k-mesh, and no spin unless it's Cr, Mn, Fe, Co or Ni. A hybrid's energy for a metal is a doubtful zero, as the program often warned there of an unstable state, and its search lowered Co and Ni by 0.1 to 0.3 eV an atom. Atoms keep their numbers in the clean stack. The near atoms' places count from the defect's centre, with z across the layers. Each is at its periodic image nearest that, so a bond may cross the cell's edge. An IAO charge is an atom's charge in our DFT code's intrinsic atomic orbitals. A distortion includes any shift of whole layers against each other, which so small a cell can exaggerate.", "the_site_in_the_clean_stack_in_HSE06": {"atoms": [{"atom": "Ga14", "bonds_angstrom": ["O 1.817", "O 1.869", "O 1.892", "O 1.929"], "bond_angles_degrees": [89.9, 94.5, 99.4, 109.6, 129.8, 138.6], "iao_charge": 1.12}]}, "band_edges_eV": {"HSE06": {"amorphous InGa₃Zn₂O₈": {"valence": 0.0, "conduction": 2.86}, "amorphous Al₂O₃": {"valence": 0.26, "conduction": 5.7}}, "HISS": {"amorphous InGa₃Zn₂O₈": {"valence": 0.0, "conduction": 3.81}, "amorphous Al₂O₃": {"valence": 0.2, "conduction": 6.7}}, "TASK": {"amorphous InGa₃Zn₂O₈": {"valence": 0.0, "conduction": 2.71}, "amorphous Al₂O₃": {"valence": 0.15, "conduction": 6.27}}, "r²SCAN": {"amorphous InGa₃Zn₂O₈": {"valence": 0.0, "conduction": 1.71}, "amorphous Al₂O₃": {"valence": 0.19, "conduction": 4.56}}}, "lowest held charges as the Fermi level rises through the gap of amorphous InGa₃Zn₂O₈": {"HSE06": ["+1"], "HISS": ["+1"], "TASK": ["+1"], "r²SCAN": ["+1"]}, "charge_transition_levels": [{"charges": "+1/0", "eV": {"HSE06": 3.65, "HISS": 3.82, "TASK": 3.19}, "against amorphous InGa₃Zn₂O₈": {"over the conduction edge": ["HSE06", "HISS", "TASK"]}, "in_HSE06": {"both_charges_can_be_the_lowest": true, "mass_weighted_distortion_angstrom_root_u": 4.4, "note": "The two charges differ in their bonds, so the distortion and any relaxation energy include that rebonding, which may have a barrier.", "from the edges of amorphous InGa₃Zn₂O₈, eV": {"over_valence": 3.65, "under_conduction": -0.79}, "from the edges of amorphous Al₂O₃, eV": {"over_valence": 3.39, "under_conduction": 2.05}, "at the fixed atoms of charge 0": {"vertical_level_eV": 2.15, "relaxation_energy_eV": 1.5}, "eV in a cell of twice the area": 3.67}}], "charge_states": [{"charge": "+1", "formation_energy_eV": {"HSE06": -6.27, "HISS": -6.98, "r²SCAN": -5.36}, "in_HSE06": {"net_spin_moment_mu_B": 0, "atoms": [{"atom": "Ti271", "bonds_angstrom": {"O264": 1.783, "O138": 1.838, "O84": 1.862, "O260": 1.946, "O115": 2.482, "O62": 2.626}, "iao_charge": 1.57}], "new_bonds_angstrom": {"O62–Ti271": 2.63, "O84–Ti271": 1.86, "O115–Ti271": 2.48, "O138–Ti271": 1.84, "O260–Ti271": 1.95, "O264–Ti271": 1.78}, "largest_move_of_a_host_atom_angstrom": {"within 5 Å": 0.24, "beyond": 0.11}, "localised_orbitals": [{"eV": 4.78, "spin": "both", "filling": 0.0, "share_on_the_near_atoms": 0.81, "largest_shares": {"Ti271": 0.62}}, {"eV": 4.84, "spin": "both", "filling": 0.0, "share_on_the_near_atoms": 0.5, "largest_shares": {"Ti271": 0.37}}, {"eV": 4.99, "spin": "both", "filling": 0.0, "share_on_the_near_atoms": 0.44, "largest_shares": {"Ti271": 0.32}}], "included_correction_for_periodic_images_eV": 0.09, "near_atoms_angstrom": {"Ti271": [0.2, -0.17, 0.25], "O264": [-0.13, 1.58, 0.38], "O138": [-0.64, -1.25, -0.99], "O84": [1.88, -0.41, -0.51], "O260": [-1.05, -0.67, 1.65], "O115": [1.4, -0.05, 2.41], "Zn59": [1.12, -1.93, -1.84], "O62": [0.7, -2.55, 1.24], "Al178": [-0.28, 2.57, 1.86], "Al157": [-0.2, -0.07, 3.28], "O268": [-3.25, -0.8, -0.52], "Al180": [-3.03, -0.75, 1.33], "Ga7": [3.2, 0.93, -0.66], "Ga3": [-2.28, -1.89, -1.69], "Al192": [-0.92, -2.49, 2.17], "Al182": [2.02, -1.79, 2.25], "O225": [2.94, 1.78, 0.94]}}, "change of HSE06's formation energy in a cell of twice the area, eV": -0.01, "higher_forms_without_the_electronic_search": {"r²SCAN": [{"eV_higher": 0.3, "net_spin_moment_mu_B": 0, "new_bonds_angstrom": {"Ga7–O117": 2.01, "O62–Ti271": 2.17, "O84–Ti271": 1.83, "O115–Ti271": 2.64, "O138–Ti271": 1.87, "Al150–O236": 2.28, "Al192–O230": 1.94, "O260–Ti271": 2.08, "O264–Ti271": 1.84}, "broken_bonds_angstrom": {"Ga25–O117": 2.74, "In31–O117": 2.55, "O62–Al192": 3.12, "O106–Al179": 2.86, "Al180–O230": 2.65}}, {"eV_higher": 0.36, "net_spin_moment_mu_B": 0, "new_bonds_angstrom": {"Ga3–O103": 2.16, "Ga7–O83": 1.99, "Ga7–O117": 2.02, "O84–Ti271": 1.74, "O138–Ti271": 1.87, "O260–Ti271": 1.96, "O264–Ti271": 1.86}, "broken_bonds_angstrom": {"Ga7–O84": 3.28, "Zn44–O83": 2.82, "Al146–O213": 2.53}}]}}, {"charge": "0", "formation_energy_eV": {"HSE06": -2.62, "HISS": -3.16}, "in_HSE06": {"net_spin_moment_mu_B": 1, "atoms": [{"atom": "Ti271", "bonds_angstrom": {"O264": 1.869, "O84": 1.938, "O138": 1.951, "O260": 2.016}, "bond_angles_degrees": [90.3, 90.3, 95.6, 109.2, 133.3, 145.7], "iao_charge": 1.41}], "new_bonds_angstrom": {"O84–Ti271": 1.94, "O138–Ti271": 1.95, "O260–Ti271": 2.02, "O264–Ti271": 1.87}, "largest_move_of_a_host_atom_angstrom": {"within 5 Å": 0.17, "beyond": 0.04}, "hirshfeld_spins": {"Ti271": 0.88}, "hyperfine_couplings_MHz": [{"atom": "Ti271", "isotope": "Ti-47", "isotropic": -47.4, "principal_values": [-69.7, -41.6, -31.0]}, {"atom": "O115", "isotope": "O-17", "isotropic": -13.2, "principal_values": [-17.9, -10.8, -10.8]}, {"atom": "O62", "isotope": "O-17", "isotropic": -6.9, "principal_values": [-9.1, -5.9, -5.8]}, {"atom": "O84", "isotope": "O-17", "isotropic": 4.1, "principal_values": [1.0, 5.0, 6.3]}], "localised_orbitals": [{"eV": 2.73, "spin": "up", "filling": 1.0, "share_on_the_near_atoms": 0.97, "largest_shares": {"Ti271": 0.77}}], "included_correction_for_periodic_images_eV": 0.0, "near_atoms_angstrom": {"Ti271": [0.0, 0.0, 0.0], "O264": [-0.17, 1.82, 0.37], "O84": [1.79, -0.36, -0.65], "O138": [-0.69, -1.5, -1.04], "O260": [-1.03, -0.63, 1.61], "Zn59": [1.09, -1.97, -1.79], "O115": [1.51, -0.01, 2.6], "O62": [0.73, -2.63, 1.3], "Al157": [-0.16, -0.03, 3.25], "Al178": [-0.27, 2.63, 1.9], "Ga7": [3.15, 0.89, -0.69], "Al192": [-0.9, -2.44, 2.13], "Al180": [-3.02, -0.75, 1.31], "O268": [-3.24, -0.79, -0.54], "Al182": [2.0, -1.74, 2.25], "Ga3": [-2.32, -1.95, -1.73], "O225": [2.94, 1.78, 0.92]}}, "change of HSE06's formation energy in a cell of twice the area, eV": 0.0}], "charges_tried_and_not_held": {"HSE06": {"−1": "an electron lay in the stack's own empty states, wholly or in part"}, "r²SCAN": {"0": "an electron lay in the stack's own empty states, wholly or in part"}}, "agreement_of_the_functionals": {"formation_energies_of_one_sign": "2 of 2"}, "run_times": ["r²SCAN relaxation in our DFT code, 9 runs (270 atoms): 85 to 903 s each on 16 vCPUs (AMD EPYC, Intel Xeon).", "search of the defect's forms with the learned potential PET-MAD, 2 runs (270 atoms): 274 to 316 s each on 16 vCPUs (AMD EPYC).", "r²SCAN single point with a search for lower states in our DFT code, 2 runs (270 atoms): 137 to 269 s each on 16 vCPUs (AMD EPYC, Intel Xeon).", "r²SCAN rough single points on the proposed forms in our DFT code, 4 runs (270 atoms): 54 to 228 s each on 16 vCPUs (AMD EPYC, AMD EPYC 9755, Intel Xeon).", "relaxations with a learned potential, and not DFT, 2 runs (270 atoms): 10 to 18 s each on one shared H100.", "HSE06 relaxation in our DFT code, 2 runs (270 to 540 atoms): 25 to 29 s each on one H200.", "HSE06 single point with a search for lower states in our DFT code (270 atoms): 588 s on 32 vCPUs (AMD EPYC).", "HSE06 relaxation in our DFT code, 2 runs (270 atoms): 406 to 1,897 s each on 16 vCPUs (AMD EPYC, Intel Xeon).", "HSE06 relaxation in our DFT code (270 atoms): 819 s on 32 vCPUs (AMD EPYC).", "HSE06 single point with a search for lower states in our DFT code, 3 runs (270 atoms): 39 to 56 s each on one H100.", "HISS single point with a search for lower states in our DFT code, 2 runs (270 atoms): 81 to 99 s each on one H100.", "HISS single point with a search for lower states in our DFT code (270 atoms): 559 s on 32 vCPUs (AMD EPYC).", "TASK single point with a search for lower states in our DFT code, 2 runs (270 atoms): 16 to 19 s each on one H100.", "TASK single point with a search for lower states in our DFT code (270 atoms): 145 s on 16 vCPUs (AMD EPYC).", "HSE06 relaxation in our DFT code, 2 runs (540 atoms): 50 to 99 s each on one H100."]}